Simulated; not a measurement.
{"material": "amorphous Si₅₇C₂₈N₁₅ at 2.334 g/cm³", "family": "covalent amorphous films", "design": {"base": "Si", "second": "C", "second_percent": 28, "third": "N", "third_percent": 15, "fourth": null, "fourth_percent": 0, "packing": 89}, "nominal_atomic_percent": {"C": 28.0, "N": 15.0, "Si": 57.0}, "method": "One cell of this glass, which learned potentials quenched from the melt and DFT then relaxed. One cell's values scatter about the glass's. Springs hindered gas molecules from forming while it was hot, and where there is Si they also hinder any O from bonding to C or H. The density is an input. So fast a quench leaves far more dangling bonds than a real film has, and the composition may really crystallise or unmix. VASP then calculated the cells in r²SCAN+rVV10 at one k-point, without spin. A cell counts as relaxed if no force is over 0.15 eV/Å. A learned potential proposes how the ions follow a strain or a field, and directions in which it slides are pinned. That can leave one cell's modulus a fifth too high. The moduli are Voigt's averages, an upper bound. Neighbours are counted within 0.4 Å of the sum of their covalent radii but not across four-membered rings, and their means are over the atoms other than hydrogen. The mean bond length averages each kind of bond's median, and leaves out bonds to hydrogen. The formation energy is from the elements' crystals and molecules, whose runs had their own cutoff and k-meshes, with no correction. The electrons' responses are plain r²SCAN's. The spectrum is of independent electrons on a finer mesh, with the empty bands raised by HSE06's shift. The index is at 633 nm, from ε∞ in a finite field, with that spectrum's dispersion. A defect's absorption can pull a cell's index below √ε∞.", "check_against_measurements": {"summary": "Against measurements on deposited films, at their measured densities, this method's mean error, and its root-mean-square error in a change, were: Young's modulus 15% high and 31% (9 cases, and 4 with no value); index 31% high and 76% (10 cases, and 7 with no value); dielectric constant κ 4% low and 23% (13 cases, and 1 with no value). Over amorphous materials of all sorts, they were 1% high and 2% for 50 bond lengths, and 1% high and 13% for 53 coordination numbers. The index did no better than predicting no change. No formation energy or thermal conductivity was compared.", "properties": {"Young's modulus": {"bar": "missed, with an error in a change of 31%, against a bar of 22% and 143% for predicting no change", "least_change_taken_as_resolved": "37%"}, "dielectric constant κ": {"bar": "missed, with an error in a change of 23%, against a bar of 15% and 40% for predicting no change", "least_change_taken_as_resolved": "27%"}, "mean bond length": {"bar": "missed, with an error in a change of 2.7% among films, against a bar of 2% and 22% for predicting no change", "least_change_taken_as_resolved": "4%"}, "mean coordination number": {"bar": "missed, with an error in a change of 13% (15% among films), against a bar of 10% and 69% for predicting no change", "least_change_taken_as_resolved": "17%"}}, "failed": {"refractive index": "an error in a change of 76%, against a bar of 3.5% and 18% for predicting no change"}}, "atoms_in_the_cell": {"C": 27, "N": 14, "Si": 55}, "density_g_per_cm3": 2.334, "youngs_modulus_gpa": 149.503, "mean_coordination": 3.708, "mean_bond_length_angstrom": 1.965, "formation_energy_ev_per_atom": 0.04, "pressure_gpa": -6.704, "bulk_modulus_gpa": 76.404, "shear_modulus_gpa": 63.679, "hse06_gap_between_levels_at_gamma_ev": 0.564, "failures": ["It gave no response to a field. Its ε∞ was very uneven or far too large, as a level in the gap can make it, and is left out."], "structure_from_the_learned_potential": {"cubic_cell_side_angstrom": 11.368, "positions_angstrom": {"C": [[4.851, 9.06, 9.556], [10.87, 0.538, 3.339], [3.984, 3.421, 6.717], [6.584, 0.864, 1.268], [4.212, 0.453, 6.22], [6.027, 3.329, 10.753], [1.188, 4.024, 8.151], [1.716, 4.079, 5.052], [9.444, 2.825, 2.055], [5.345, 9.209, 1.203], [4.236, 8.845, 5.093], [4.427, 5.641, 4.976], [1.227, 3.133, 1.941], [2.492, 9.038, 2.548], [8.083, 0.846, 3.991], [3.893, 6.834, 7.404], [2.751, 5.739, 2.514], [9.077, 3.059, 10.402], [10.877, 5.07, 3.731], [2.91, 6.807, 8.605], [4.22, 1.111, 9.244], [1.684, 7.179, 4.935], [10.879, 0.607, 0.514], [1.482, 2.051, 10.463], [3.96, 2.616, 3.629], [2.701, 10.023, 7.707], [2.476, 10.302, 10.964]], "N": [[1.538, 1.564, 7.115], [2.076, 10.946, 4.701], [9.846, 9.335, 1.614], [1.597, 5.136, 10.976], [0.332, 7.213, 2.153], [2.048, 0.644, 1.936], [6.389, 1.943, 7.929], [9.576, 5.549, 1.064], [5.28, 6.221, 10.078], [2.979, 7.598, 0.031], [3.592, 3.959, 9.646], [4.578, 11.141, 3.36], [1.115, 9.67, 2.446], [3.867, 2.298, 0.662]], "Si": [[1.392, 8.736, 10.668], [9.761, 1.258, 4.773], [1.151, 11.2, 3.249], [4.328, 9.914, 6.639], [7.576, 10.298, 3.813], [3.295, 2.361, 10.308], [1.737, 8.324, 8.22], [4.039, 7.435, 9.954], [7.184, 0.188, 10.944], [10.25, 6.338, 2.492], [5.636, 3.504, 3.036], [2.873, 5.795, 0.635], [1.39, 0.447, 0.23], [6.008, 1.706, 9.622], [2.006, 3.272, 6.747], [9.687, 2.287, 8.712], [0.35, 7.731, 6.22], [9.715, 3.555, 3.779], [0.742, 2.333, 8.634], [7.846, 2.119, 7.009], [7.595, 4.207, 10.361], [4.661, 1.799, 7.447], [0.562, 5.582, 5.313], [5.855, 10.735, 2.237], [3.458, 9.14, 0.92], [6.155, 7.751, 2.355], [3.569, 3.926, 4.947], [8.229, 1.247, 2.163], [4.735, 1.096, 4.52], [8.146, 7.94, 10.151], [1.84, 7.297, 3.084], [5.44, 8.24, 7.861], [6.268, 9.293, 10.832], [9.911, 11.068, 1.853], [6.647, 6.211, 8.935], [2.323, 0.144, 6.43], [8.145, 6.136, 0.245], [6.883, 2.082, 4.726], [2.204, 5.001, 9.254], [9.404, 1.055, 10.652], [5.602, 2.448, 0.979], [3.587, 10.574, 9.378], [11.105, 1.888, 2.041], [4.702, 5.735, 3.128], [4.858, 5.218, 6.839], [1.306, 4.406, 3.243], [3.455, 7.156, 5.577], [8.733, 8.402, 2.671], [9.893, 3.861, 0.527], [3.394, 9.976, 3.939], [0.846, 3.636, 0.151], [4.688, 4.722, 10.725], [2.856, 2.169, 2.088], [6.064, 8.612, 4.63], [0.1, 8.742, 1.408]]}}, "structure_relaxed_by_dft": {"cubic_cell_side_angstrom": 11.368, "positions_angstrom": {"C": [[4.877, 9.069, 9.518], [10.859, 0.528, 3.341], [3.997, 3.43, 6.717], [6.585, 0.831, 1.247], [4.18, 0.469, 6.218], [6.03, 3.297, 10.777], [1.194, 4.045, 8.158], [1.713, 4.093, 5.061], [9.432, 2.821, 2.069], [5.37, 9.198, 1.206], [4.235, 8.849, 5.103], [4.438, 5.654, 5.003], [1.228, 3.154, 1.951], [2.506, 9.051, 2.541], [8.032, 0.789, 3.992], [3.909, 6.829, 7.404], [2.76, 5.751, 2.53], [9.088, 3.055, 10.403], [10.865, 5.08, 3.739], [2.917, 6.828, 8.598], [4.229, 1.107, 9.245], [1.67, 7.186, 4.941], [10.876, 0.621, 0.504], [1.483, 2.061, 10.466], [3.942, 2.634, 3.625], [2.667, 10.049, 7.716], [2.502, 10.31, 10.97]], "N": [[1.529, 1.588, 7.134], [2.082, 10.956, 4.693], [9.863, 9.326, 1.637], [1.623, 5.155, 10.983], [0.35, 7.215, 2.138], [2.022, 0.662, 1.943], [6.407, 1.947, 7.926], [9.553, 5.58, 1.047], [5.295, 6.182, 10.054], [3.004, 7.605, 0.016], [3.6, 3.965, 9.656], [4.594, 11.164, 3.368], [1.13, 9.67, 2.426], [3.862, 2.285, 0.663]], "Si": [[1.442, 8.72, 10.66], [9.715, 1.195, 4.753], [1.146, 11.189, 3.247], [4.275, 9.949, 6.635], [7.516, 10.222, 3.858], [3.3, 2.357, 10.304], [1.713, 8.337, 8.207], [4.074, 7.435, 9.923], [7.214, 0.161, 10.927], [10.267, 6.345, 2.483], [5.618, 3.493, 3.026], [2.878, 5.826, 0.656], [1.402, 0.451, 0.23], [6.007, 1.683, 9.628], [2.008, 3.294, 6.755], [9.721, 2.308, 8.723], [0.292, 7.84, 6.19], [9.687, 3.569, 3.793], [0.754, 2.345, 8.647], [7.89, 2.081, 7.048], [7.581, 4.174, 10.367], [4.654, 1.797, 7.445], [0.551, 5.62, 5.348], [5.867, 10.726, 2.242], [3.481, 9.158, 0.918], [6.159, 7.774, 2.415], [3.566, 3.939, 4.957], [8.212, 1.206, 2.174], [4.71, 1.123, 4.527], [8.066, 7.873, 9.932], [1.845, 7.314, 3.107], [5.445, 8.303, 7.755], [6.29, 9.26, 10.797], [9.919, 11.064, 1.83], [6.574, 6.001, 8.81], [2.295, 0.157, 6.446], [8.114, 6.15, 0.217], [6.894, 2.083, 4.73], [2.221, 5.016, 9.248], [9.406, 1.076, 10.637], [5.596, 2.414, 0.987], [3.586, 10.58, 9.368], [11.116, 1.894, 2.04], [4.711, 5.742, 3.147], [4.859, 5.22, 6.86], [1.318, 4.435, 3.253], [3.431, 7.169, 5.585], [8.747, 8.391, 2.693], [9.898, 3.876, 0.541], [3.409, 9.983, 3.94], [0.869, 3.65, 0.159], [4.693, 4.711, 10.752], [2.848, 2.179, 2.09], [6.11, 8.529, 4.843], [0.128, 8.742, 1.384]]}}, "run_times": ["melt and quenches on learned NEPs in LAMMPS, and an anneal on PET-MAD-S 1.6, 6 runs (96 to 104 atoms): 2,475 to 3,614 s each on 4 vCPUs (AMD EPYC, Intel Xeon).", "r²SCAN+rVV10 relaxation in VASP, 6 runs (96 to 104 atoms): 271 to 643 s each on 16 vCPUs (AMD EPYC, Intel Xeon).", "r²SCAN response to a field in VASP, 4 runs (96 to 104 atoms): 1,074 to 3,104 s each on 16 vCPUs (AMD EPYC, Intel Xeon).", "r²SCAN response to a field in VASP (again, by damped steps, as the Born charges had missed their sum rule), 3 runs (96 to 104 atoms): 3,156 to 12,966 s each on 16 vCPUs (AMD EPYC).", "r²SCAN+rVV10 force constants in VASP, 4 runs (96 to 104 atoms): 493 to 786 s each on 16 vCPUs (AMD EPYC).", "r²SCAN+rVV10 elastic constants in VASP, 6 runs (96 to 104 atoms): 583 to 1,402 s each on 16 vCPUs (AMD EPYC, Intel Xeon).", "HSE06 levels in VASP, 4 runs (96 to 104 atoms): 102 to 154 s each on 16 vCPUs (AMD EPYC, Intel Xeon).", "r²SCAN optical spectrum in VASP, 4 runs (96 to 104 atoms): 344 to 863 s each on 16 vCPUs (AMD EPYC, Intel Xeon)."]}